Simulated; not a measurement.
{"formula": "Rb2Li2TeSe", "space_group": "P4mm", "property": "effective masses", "method": {"name": "r²SCAN+rVV10 without spin–orbit coupling or phonons, as the bare bands' conductivity masses, averaged over each edge's carriers at 300 K", "program": "The DFT code and BoltzTraP2 26.3.1", "known_error": "In our tests against HSE06 with spin–orbit coupling, r²SCAN's mean masses were 8% off for the electrons of 12 semiconductors and 13% off for the holes of nine, which were mostly too light."}, "notes": ["A carrier's mass is the harmonic mean over directions.", "The distance to the next band is the least at one k-point, among the states within 0.1 eV of the edge.", "Spin–orbit coupling on its heavy atoms can change the masses markedly.", "Spin–orbit coupling splits a degenerate valence top, and can make the holes' density-of-states mass lighter.", "The remaining notes are on the crystal's structure and ground state.", "The gap in r²SCAN+rVV10 is typically 20 to 30% too narrow, by our tests.", "With spin–orbit coupling a gap in r²SCAN+rVV10 is usually too narrow, so it needn't be nearer the real one than the gap without."], "values": {"electron_mass_mₑ": 0.29, "electron_masses_by_direction_mₑ": {"in the ab plane": 0.32, "along c": 0.25}, "electron_density_of_states_mass_mₑ": 0.28, "effective_density_of_conduction_states_at_300_K_per_cm3": 3.8e+18, "conduction_bottom_at": "Γ", "distance_to_the_next_conduction_band_eV": 0.56, "hole_mass_mₑ": 1.2, "hole_masses_by_direction_mₑ": {"in the ab plane": 0.81, "along c": 11}, "hole_density_of_states_mass_mₑ": 2.8, "effective_density_of_valence_states_at_300_K_per_cm3": 1.2e+20, "valence_top_at": "Z", "distance_to_the_next_valence_band_eV": 0.0}, "structure": {"cell": {"a": 4.744, "c": 7.699}, "sites": [["Rb", "1a", 0, 0, 0], ["Rb", "1b", 0.5, 0.5, 0.3171], ["Li", "2c", 0.5, 0, 0.6803], ["Te", "1a", 0, 0, 0.4817], ["Se", "1b", 0.5, 0.5, 0.8533]], "relaxed_in": "r²SCAN+rVV10", "starting_structure": "a calculated one from the Open Quantum Materials Database"}, "ground_state": {"method": "r²SCAN+rVV10", "program": "dft", "energy_above_hull_meV_per_atom": 15, "magnetic_order": "none"}, "notes_on_the_results": {"notes": ["Two bands meet at the valence top, to within 5 meV."]}, "run_times": {"this_property": ["r²SCAN+rVV10 single point with band energies, 3 runs (6 atoms, 75 k-points): from 7 s (bands at 1 k-point) to 16 s (bands at 143 k-points) on 4 vCPUs (Intel Xeon), summing to 37 s.", "r²SCAN+rVV10 single point with band energies, 4 runs (6 atoms, 75 k-points): from 5 s (bands at 208 k-points) to 11 s (bands at 320 k-points) on 16 vCPUs, summing to 31 s.", "BoltzTraP2, band interpolation and Boltzmann transport (6 atoms, 4 bands, 576 irreducible k-points): 13 s on 4 vCPUs (AMD EPYC).", "Together these used 12 vCPU-minutes."]}}